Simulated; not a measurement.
{"formula": "CuZnMnSnSe4", "space_group": "I-4", "property": "magnetic ground state among collinear orders", "method": {"name": "r²SCAN+rVV10", "program": "dft", "known_error": "On insulators without a U in our tests, it told rightly whether a magnet has a net moment or is an antiferromagnet in 124 of 135, missed measured ordered moments by 0.4 μB on average, and gave an order to 9 of 22 that really have none. Its competing phases and elements may have used any of our builds. Put on one zero, their energies agreed within 0.13 meV per atom in nine of ten, but about one magnetic run in fifty ended in another state."}, "notes": ["The moments are spins alone, and a site's is that within a sphere whose radius is about 0.4 of its atom's shortest bond.", "The values with spin–orbit coupling rest on a further run, with no atom moved and the spins started along c. All the others leave it out."], "caution": "Some of these results are doubtful; see the notes after them.", "values": {"magnetic_order": "antiferromagnetic", "kind_of_order_is_decided_in_this_method": true, "net_moment_μB_per_formula_unit": 0.0, "site_moments_μB": {"Mn": [4.18, -4.18], "Sn": [0.09, -0.09], "Se": [0.07, -0.07, 0.04, -0.04]}, "with_spin_orbit": {"sizes_of_spin_moments_μB": {"Mn": 4.18}}, "without_it_on_the_same_k_points": {"sizes_of_spin_moments_μB": {"Mn": 4.18}}, "list_of_orders": [{"order": "parallel spins", "energy_meV_per_magnetic_atom": 0}, {"order": "the ground state's order (spins opposed in half of the Mn–Mn pairs at 5.82 Å and half at 7.12 Å)", "energy_meV_per_magnetic_atom": 1.1}, {"order": "spins opposed in 1/4 of the Mn–Mn pairs at 5.82 Å and 1/4 at 7.12 Å", "energy_meV_per_magnetic_atom": 3.7}, {"order": "spins opposed in all of the Mn–Mn pairs at 5.82 Å and half at 7.12 Å", "energy_meV_per_magnetic_atom": 47}]}, "structure": {"cell": {"a": 5.805, "c": 11.657}, "sites": [["Cu", "2a", 0, 0, 0], ["Zn", "2c", 0, 0.5, 0.25], ["Mn", "2d", 0, 0.5, 0.75], ["Sn", "2b", 0, 0, 0.5], ["Se", "8g", 0.2219, 0.2301, 0.1303]], "relaxed_in": "r²SCAN+rVV10", "starting_structure": "a calculated one from the Open Quantum Materials Database"}, "ground_state": {"method": "r²SCAN+rVV10", "program": "dft", "energy_above_hull_meV_per_atom": 99}, "notes_on_the_results": {"notes": ["By their coarse meshes of k-points, the list's energies can be several meV off.", "Spins are opposed in half of the Mn–Mn pairs at 5.80 Å and in half at 7.13 Å. The spins form alternating (101) layers, 5.2 Å apart.", "This is the lowest state found from seven collinear starts. The list's distances and energies, per Mn, are from rougher runs with fewer k-points, on the structure relaxed from parallel spins. With the two compared states relaxed and with the full k-points, this state lies 4.9 meV per Mn below parallel spins. The list leaves out further states, from +51 up.", "By our own fit to the orders' energies, the couplings compete. So a non-collinear order, which this search leaves out, is likely to be lower on the undistorted crystal, although this order's distortion can make up for that.", "In its magnetic order, a distortion strains the crystal by up to 1.8% and shifts atoms by up to 0.08 Å, which is averaged out in the structure that is given. Before that averaging, Mn has 4 Se (2 at 2.50, 1 at 2.53 and 1 at 2.54 Å).", "Calculated moments can open a gap as narrow as this crystal's in one that is really a metal, as r²SCAN's do in TaSe₂, though a real gap may also be wider."]}}